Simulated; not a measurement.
{"formula": "Y5Mg13Cu5", "space_group": "Cmcm", "property": "surface energy and work function", "of": {"face": "(0 1 0)", "termination": "2 Mg, with 2 Mg at 0.75 Å and 2 Mg at 0.92 Å beneath it as cut"}, "method": {"name": "r²SCAN on a slab", "program": "dft", "known_error": "In our r²SCAN tests, work functions were 0.2 eV too low on average and up to 0.7 (37 faces of 16 crystals), and five elements' mean surface energies within 21% of measurement; compounds' are untested."}, "notes": ["The surface stress is rough: in our test on one face of a metal, it went from 0.8 to 1.9 N/m with the mesh and the thickness.", "The cut breaks 26.8 Mg–Mg (2.98 to 3.34 Å) and 11.5 Y–Mg (3.40 to 3.72 Å) bonds per nm², for the two new faces together.", "The slab is bare and stoichiometric. A learned potential (PET-OMat) chose its cut and starting positions, from which r²SCAN relaxed it. A reconstruction may have been missed, and no other thickness was tried."], "structure": {"cell": {"a": 4.07, "b": 19.167, "c": 25.705}, "sites": [["Y", "4c", 0, 0.445, 0.25], ["Y", "8f", 0, 0.3252, 0.6436], ["Y", "8f", 0, 0.485, 0.1064], ["Mg", "4a", 0, 0, 0], ["Mg", "4c", 0, 0.1931, 0.25], ["Mg", "4c", 0, 0.8064, 0.25], ["Mg", "8f", 0, 0.0542, 0.1893], ["Mg", "8f", 0, 0.1497, 0.5712], ["Mg", "8f", 0, 0.2326, 0.0456], ["Mg", "8f", 0, 0.3154, 0.1576], ["Mg", "8f", 0, 0.3832, 0.5171], ["Cu", "4c", 0, 0.6005, 0.25], ["Cu", "8f", 0, 0.0927, 0.6706], ["Cu", "8f", 0, 0.0958, 0.0856]], "relaxed_in": "r²SCAN", "starting_structure": "a calculated one from the Materials Project", "slab": {"atoms": 92, "thickness_A": 19.2, "surface_cell": {"a": 4.07, "b": 25.71, "gamma": 90.0}}}, "values": {"surface_energy_J_per_m2": 0.92, "work_function_eV": 3.43, "tensile_surface_stress_averaged_over_directions_N_per_m": 0.0, "outer_atoms_move_out_from_slab_middle_A": {"Mg": -0.16}}, "ground_state": {"method": "r²SCAN", "program": "dft", "energy_above_hull_meV_per_atom": 0, "magnetic_order": "none"}, "run_times": {"this_property": ["The learned potential PET-OMat, first guess at the structure, which DFT may not use (46 atoms): 8 s on 4 vCPUs (Intel Xeon).", "The learned potential PET-OMat, screening and relaxations of candidate slabs, 4 runs: from 39 s (at most 112 atoms, 1 face) to 3.0 min (at most 164 atoms, 7 faces) on 16 vCPUs, summing to 7.9 min.", "r²SCAN relaxation in a fixed cell, 5 runs (cell with vacuum): from 1.7 min (46 atoms, 36 k-points, 4 steps) to 7.1 min (92 atoms, 18 k-points, 5 steps) on 16 vCPUs (AMD EPYC), summing to 18 min.", "r²SCAN single point, 9 runs: from 86 s (46 atoms, 252 k-points) to 4.5 min (92 atoms, 28 k-points, cell with vacuum) on 16 vCPUs, summing to 24 min.", "Together these used 13 vCPU-hours.", "These runs were for 5 cuts of its faces together."]}}